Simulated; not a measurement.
{"formula": "Zn2GaTaN4", "space_group": "Pmn2_1", "property": "Raman spectrum", "method": {"name": "harmonic modes at Γ, from force constants, Born charges and Raman tensors by perturbation theory in r²SCAN, with Placzek's formula for a powder's areas at 532 nm and 300 K, off resonance", "program": "The DFT code, with our own scripts for the modes, their symmetries and their areas", "known_error": "In our tests on 40 insulators, half of 110 measured Raman lines were met within 1.4%, and nine in ten within 7%; the line of largest area was the one that is measured strongest in 8 of 10 crystals (whose spectra we took from memory), and no efficiency was set against a measured one."}, "notes": ["Strongest means of largest area. Widths aren't calculated, and a narrow line may stand taller.", "Only a few kinds of bond are examined in naming a mode's motion, so it may also stretch others.", "Polar modes are given at their transverse frequencies, with only the Raman area that is scattered within about 15 cm⁻¹ of those. Their longitudinal and oblique waves scatter at other frequencies, and are left out of the lines, the total and the shares.", "Stability away from Γ wasn't calculated.", "The values leave out spin–orbit coupling.", "The remaining notes are on the crystal's structure and ground state.", "The gap in r²SCAN is typically 20 to 30% too narrow, by our tests."], "structure": {"cell": {"a": 6.546, "b": 5.661, "c": 5.277}, "sites": [["Zn", "4b", 0.2498, 0.1685, 0], ["Ga", "2a", 0, 0.6732, -0.0002], ["Ta", "2a", 0, 0.3335, 0.5006], ["N", "2a", 0, 0.3498, 0.134], ["N", "2a", 0, 0.6536, 0.6306], ["N", "4b", 0.2503, 0.1735, 0.6117]], "relaxed_in": "r²SCAN", "starting_structure": "a calculated one from the Alexandria database"}, "values": {"lines_allowed_by_symmetry": 45, "strongest_line_cm-1": 816, "strongest_line_percent_of_area": 47, "strongest_line_efficiency_1e-9_per_cm_per_sr": 430, "total_efficiency_1e-9_per_cm_per_sr": 910, "lines": [{"frequency_cm-1": 105, "symmetry": "A2", "area_percent_of_strongest": 1, "kinetic_energy_and_motion": "Ta 60%, Ga 25%"}, {"frequency_cm-1": 112, "symmetry": "A1", "area_percent_of_strongest": 2, "kinetic_energy_and_motion": "Ta 52%, Zn 36%"}, {"frequency_cm-1": 118, "symmetry": "A2", "area_percent_of_strongest": "<1", "kinetic_energy_and_motion": "Zn 87%"}, {"frequency_cm-1": 128, "symmetry": "B2", "area_percent_of_strongest": "<1", "kinetic_energy_and_motion": "Ta 77%"}, {"frequency_cm-1": 140, "symmetry": "A2", "area_percent_of_strongest": "<1", "kinetic_energy_and_motion": "Zn 94%"}, {"frequency_cm-1": 143, "symmetry": "A1", "area_percent_of_strongest": "<1", "kinetic_energy_and_motion": "Ga 42%, Zn 28%, Ta 22%"}, {"frequency_cm-1": 151, "symmetry": "B2", "area_percent_of_strongest": 2, "kinetic_energy_and_motion": "Zn 53%, Ga 39%"}, {"frequency_cm-1": 153, "symmetry": "B1", "area_percent_of_strongest": "<1", "kinetic_energy_and_motion": "Zn 65%, Ta 27%"}, {"frequency_cm-1": 155, "symmetry": "B1", "area_percent_of_strongest": 1, "kinetic_energy_and_motion": "Zn 85%"}, {"frequency_cm-1": 177, "symmetry": "A1", "area_percent_of_strongest": 1, "kinetic_energy_and_motion": "Zn 57%, Ta 34%"}, {"frequency_cm-1": 177, "symmetry": "B1", "area_percent_of_strongest": "<1", "kinetic_energy_and_motion": "Zn 90%"}, {"frequency_cm-1": 179, "symmetry": "A2", "area_percent_of_strongest": "<1", "kinetic_energy_and_motion": "Zn 96%"}, {"frequency_cm-1": 189, "symmetry": "A1", "area_percent_of_strongest": "<1", "kinetic_energy_and_motion": "Zn 71%, Ga 19%"}, {"frequency_cm-1": 190, "symmetry": "B2", "area_percent_of_strongest": "<1", "kinetic_energy_and_motion": "Zn 58%, Ta 22%, Ga 18%"}, {"frequency_cm-1": 201, "symmetry": "B2", "area_percent_of_strongest": 1, "kinetic_energy_and_motion": "Zn 62%, Ta 27%"}, {"frequency_cm-1": 231, "symmetry": "A1", "area_percent_of_strongest": 1, "kinetic_energy_and_motion": "Ga 60%, Zn 22%"}, {"frequency_cm-1": 235, "symmetry": "A2", "area_percent_of_strongest": 1, "kinetic_energy_and_motion": "Ga 60%, Ta 27%"}, {"frequency_cm-1": 236, "symmetry": "B2", "area_percent_of_strongest": "<1", "kinetic_energy_and_motion": "Ga 51%, Zn 45%"}, {"frequency_cm-1": 251, "symmetry": "A1", "area_percent_of_strongest": 5, "kinetic_energy_and_motion": "Zn 48%, Ga 38%"}, {"frequency_cm-1": 257, "symmetry": "B1", "area_percent_of_strongest": "<1", "kinetic_energy_and_motion": "Ga 57%, Ta 21%, Zn 18%"}, {"frequency_cm-1": 260, "symmetry": "B2", "area_percent_of_strongest": 1, "kinetic_energy_and_motion": "Ga 46%, Zn 37%"}, {"frequency_cm-1": 417, "symmetry": "A2", "area_percent_of_strongest": "<1", "kinetic_energy_and_motion": "N 92%"}, {"frequency_cm-1": 429, "symmetry": "B1", "area_percent_of_strongest": "<1", "kinetic_energy_and_motion": "N 92%"}, {"frequency_cm-1": 443, "symmetry": "A1", "area_percent_of_strongest": "<1", "kinetic_energy_and_motion": "N 90%"}, {"frequency_cm-1": 458, "symmetry": "A2", "area_percent_of_strongest": 8, "kinetic_energy_and_motion": "N 95%"}, {"frequency_cm-1": 467, "symmetry": "B2", "area_percent_of_strongest": "<1", "kinetic_energy_and_motion": "N 91%"}, {"frequency_cm-1": 489, "symmetry": "B1", "area_percent_of_strongest": "<1", "kinetic_energy_and_motion": "N 100%"}, {"frequency_cm-1": 495, "symmetry": "A1", "area_percent_of_strongest": 4, "kinetic_energy_and_motion": "N 89%; stretches Ga–N"}, {"frequency_cm-1": 516, "symmetry": "B2", "area_percent_of_strongest": 2, "kinetic_energy_and_motion": "N 93%; stretches Ga–N"}, {"frequency_cm-1": 516, "symmetry": "A2", "area_percent_of_strongest": 3, "kinetic_energy_and_motion": "N 93%"}, {"frequency_cm-1": 520, "symmetry": "B1", "area_percent_of_strongest": 13, "kinetic_energy_and_motion": "N 94%"}, {"frequency_cm-1": 542, "symmetry": "B1", "area_percent_of_strongest": 1, "kinetic_energy_and_motion": "N 94%"}, {"frequency_cm-1": 555, "symmetry": "B2", "area_percent_of_strongest": "<1", "kinetic_energy_and_motion": "N 95%"}, {"frequency_cm-1": 557, "symmetry": "A1", "area_percent_of_strongest": 3, "kinetic_energy_and_motion": "N 94%; stretches Ga–N"}, {"frequency_cm-1": 560, "symmetry": "A2", "area_percent_of_strongest": "<1", "kinetic_energy_and_motion": "N 93%; stretches Ga–N"}, {"frequency_cm-1": 582, "symmetry": "B2", "area_percent_of_strongest": 2, "kinetic_energy_and_motion": "N 96%; stretches Ga–N"}, {"frequency_cm-1": 596, "symmetry": "A1", "area_percent_of_strongest": 24, "kinetic_energy_and_motion": "N 99%; stretches Ga–N"}, {"frequency_cm-1": 642, "symmetry": "B1", "area_percent_of_strongest": 2, "kinetic_energy_and_motion": "N 91%; stretches Ta–N"}, {"frequency_cm-1": 665, "symmetry": "A2", "area_percent_of_strongest": 5, "kinetic_energy_and_motion": "N 91%; stretches Ta–N"}, {"frequency_cm-1": 674, "symmetry": "A1", "area_percent_of_strongest": 7, "kinetic_energy_and_motion": "N 93%; stretches Ta–N"}, {"frequency_cm-1": 688, "symmetry": "A1", "area_percent_of_strongest": 5, "kinetic_energy_and_motion": "N 94%; stretches Ta–N"}, {"frequency_cm-1": 689, "symmetry": "B2", "area_percent_of_strongest": 2, "kinetic_energy_and_motion": "N 94%; stretches Ta–N"}, {"frequency_cm-1": 739, "symmetry": "B2", "area_percent_of_strongest": 2, "kinetic_energy_and_motion": "N 95%; stretches Ta–N"}, {"frequency_cm-1": 816, "symmetry": "A1", "area_percent_of_strongest": 100, "kinetic_energy_and_motion": "N 100%; stretches Ta–N"}, {"frequency_cm-1": 821, "symmetry": "B2", "area_percent_of_strongest": "<1", "kinetic_energy_and_motion": "N 99%; stretches Ta–N"}], "optical_modes_by_where_symmetry_allows_them": {"Raman": "10A2", "Raman and infrared": "13A1 + 9B1 + 13B2"}, "mean_electronic_permittivity": 5.99}, "ground_state": {"method": "r²SCAN", "program": "dft", "energy_above_hull_meV_per_atom": 2, "magnetic_order": "none"}, "notes_on_the_results": {"notes": ["In the vibration at 816 cm⁻¹, with the largest move of an atom taken as 0.1 Å, the first-order changes of length include +0.08 to +0.10 Å for Ta–N (1.94 to 1.96 Å long, and changing most at 1.94), −0.05 to −0.04 Å for Ga–N (1.94 to 1.96 Å long, and changing most at 1.95) and −0.03 to −0.02 Å for Zn–N (2.02 to 2.06 Å long, and changing most at 2.02).", "For the three strongest lines, the sites with at least 15% of the kinetic energy are: N3 (49%), N2 (31%) and N1 (20%) in the A1 line at 816 cm⁻¹; N3 (76%) in the A1 line at 596 cm⁻¹; N3 (47%), N1 (27%) and N2 (19%) in the B1 line at 520 cm⁻¹. An element's sites are numbered in the structure's order."]}, "run_times": {"this_property": ["r²SCAN DFPT Γ-point phonons, permittivity and Born charges with their ground state (16 atoms, 48 k-points, further k-points of its own for the field's response): 40 s on 16 vCPUs (AMD EPYC).", "r²SCAN DFPT Raman tensors and χ⁽²⁾ with their ground state (16 atoms, 3×3×3 k-mesh, 80-point k-mesh for the density and further k-points of its own for the field's response): 1.9 min on 16 vCPUs (AMD EPYC).", "Together these used 42 vCPU-minutes."]}}